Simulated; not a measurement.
{"formula": "TlBiZn2Cl8", "space_group": "R-3", "property": "spin–orbit splittings at the band edges", "method": {"name": "r²SCAN with spin–orbit coupling", "program": "dft", "known_error": "In our tests on 11 semiconductors with no atom heavier than tellurium, r²SCAN's split-off energies were typically 5% under the measured ones (in Carrier and Wei, arXiv:cond-mat/0403409), while its gaps are usually too narrow, and its spin splittings have had only one test against measurement (Sakano et al., arXiv:1205.3005)."}, "notes": ["The bands, and so the gap, were made self-consistent with spin–orbit coupling, with no atom moved.", "The crystal has an inversion, which with time reversal keeps every level twofold, so no band's spins are split.", "Coordinates of k are in the reciprocal axes of the conventional cell.", "The remaining notes are on the crystal's structure and ground state.", "Without spin–orbit coupling, the gap in r²SCAN+rVV10 of a compound of Pb, Bi or Po can be far wider than the real one, as it is in PbTe and Bi₂Te₃.", "With spin–orbit coupling a gap in r²SCAN+rVV10 is usually too narrow, so it needn't be nearer the real one than the gap without."], "values": {"r²SCAN_gap_without_the_coupling_eV": 3.7, "r²SCAN_gap_with_the_coupling_eV": 2.73, "valence_top_at": "near k = (0.33, 0.33, 0)", "conduction_bottom_at": "Γ", "valence_spin_splitting_meV": 0, "valence_spin_splitting_coefficient_α_eV_Å": 0, "conduction_spin_splitting_meV": 0, "conduction_spin_splitting_coefficient_α_eV_Å": 0}, "structure": {"cell": {"a": 6.32, "c": 27.235}, "sites": [["Tl", "3a", 0, 0, 0], ["Bi", "3b", 0, 0, 0.5], ["Zn", "6c", 0, 0, 0.2555], ["Cl", "6c", 0, 0, 0.3356], ["Cl", "18f", 0.0092, 0.3174, 0.8912]], "relaxed_in": "r²SCAN+rVV10", "starting_structure": "a calculated one from the Alexandria database"}, "ground_state": {"method": "r²SCAN+rVV10", "program": "dft", "energy_above_hull_meV_per_atom": 37, "magnetic_order": "none"}, "notes_on_the_results": {"notes": ["Without the coupling, the conduction edge at the zone-boundary point k = (0, 0.5, 1) has three levels within 655 meV. With it, the second pair of levels there lies 1.41 eV higher than the first, and the third 1.88 eV higher. The closest fit to one threefold level has a split-off energy of 1.58 eV. That doesn't count as a value, since levels so far apart may be unrelated, and fit by chance.", "Without the coupling, the valence edge isn't a threefold level that lies clear of the other bands, so it gets no split-off energy."]}, "run_times": {"this_property": ["r²SCAN single point, 2 runs (12 atoms): 8 s (32 k-points) and 22 s (196 k-points) on 4 vCPUs (Intel Xeon).", "r²SCAN single point with band energies, 3 runs (12 atoms, 32 k-points): from 15 s (bands at 30 k-points) to 30 s (bands at 52 k-points) on 4 vCPUs (Intel Xeon), summing to 66 s.", "r²SCAN+SOC single point with band energies (12 atoms, 32 k-points, with a search for the band edges over many further k-points): 5 s on 16 vCPUs (AMD EPYC).", "Together these used 7.7 vCPU-minutes."]}}